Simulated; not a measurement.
{"formula": "C10H5FO3", "space_group": "P-1", "property": "relaxed structure and formation energy", "method": {"name": "r²SCAN+rVV10", "program": "dft", "known_error": "On molecular and organic crystals with hydrogen in our tests, none with a Hubbard U, it put 14 formation energies 0.1 eV per atom below their measured enthalpies, and made volumes 5% too small, on average. Its competing phases and elements may have used any of our builds. Put on one zero, their energies agreed within 0.13 meV per atom in nine of ten, but about one magnetic run in fifty ended in another state."}, "notes": ["The hull is built from a list of measured and predicted phases of these elements, in the same method. Most of those were relaxed by a learned potential and then loosely by DFT, which in a few left the potential's cell as it was.", "The formation energy leaves out zero-point energy, which matters with so much hydrogen.", "The cohesive energy is relative to free atoms, and not to free molecules.", "An organic compound can lie far above the hull and still keep, since its bonds change only over high barriers.", "The groups are judged by their atoms' distances, and leave out bonds to metals.", "A label such as C1 counts that element's sites, in the structure's order.", "The formation energy is relative to graphite, H₂ molecules, O₂ molecules and F₂ molecules.", "Our list of phases has no other structure of this formula, so none was compared.", "In a crystal of molecules, the gap in r²SCAN+rVV10 was typically 35 to 45% narrower than by G₀W₀ in our tests."], "values": {"formation_energy_eV_per_atom": -0.339, "energy_above_hull_meV_per_atom": 298, "cohesive_energy_eV_per_atom": 5.51, "band_gap_eV": 2.14, "gap_is_direct": false, "least_direct_gap_eV": 2.19, "density_g_per_cm3": 1.74, "volume_Å3_per_atom": 9.67, "magnetic_order": "none", "covalent_groups_of_non_metals_per_formula_unit": {"C10H5FO3": 1}, "dimensions_of_bonding": 0, "is_polar": false, "nearest_neighbours_Å": {"C–H": 1.08, "C–O": 1.21, "C–F": 1.35, "C–C": 1.36}, "neighbours": {"C1 and C2": "3 C at 1.36 to 1.49 Å", "C3, C7, C8 and C9": "1 H at 1.08 to 1.09 Å and 2 C at 1.36 to 1.44 Å (C–C–C 117 to 122°)", "C4": "1 H at 1.11 Å, 1 O at 1.21 Å and 1 C at 1.49 Å (O–C–C 126°)", "C5": "1 F at 1.35 Å and 2 C at 1.38 and 1.39 Å", "C6": "1 O at 1.36 Å and 2 C at 1.39 and 1.41 Å", "C10": "2 O at 1.22 and 1.37 Å and 1 C at 1.44 Å", "H1, H2, H3, H4 and H5": "1 C at 1.08 to 1.11 Å", "O1 and O3": "1 C at 1.21 to 1.22 Å", "O2": "2 C at 1.36 and 1.37 Å (122° apart)", "F": "1 C at 1.35 Å"}, "lowest_mixture_of_other_formulas": [{"formula": "C", "share_of_atoms": 0.5}, {"formula": "(H3O)F", "space_group": "Pnma", "share_of_atoms": 0.263, "formation_energy_eV_per_atom": -1.363, "structure_is_from": "the Materials Project"}, {"formula": "H2O", "space_group": "R-3", "share_of_atoms": 0.158, "formation_energy_eV_per_atom": -1.067, "structure_is_from": "the Materials Project"}, {"formula": "CO2", "space_group": "Pa-3", "share_of_atoms": 0.079, "formation_energy_eV_per_atom": -1.384, "structure_is_from": "the Materials Project"}], "energy_above_that_mixture_meV_per_atom": 298}, "measured": ["Measured at an unlisted temperature: a = 5.746 Å, b = 8.552 Å, c = 9.212 Å, α = 113.79°, β = 102.16° and γ = 93.13° (Moorthy et al., CrystEngComm, 2003; COD 7216285). The relaxed volume is 8.1% smaller. In the measured cell, the relaxed fractional coordinates put every atom but H within 0.10 Å of its measured place, and every H within 0.26 Å. A measured place of H is often rough, above all where it was found with X-rays, which hardly see H and put it too near the atom that it is bonded to. One C atom's 2 nearest C in the measured crystal lie at a mean of 1.37 Å, and in the relaxed one the same atoms lie at a mean of 1.40 Å. Either the calculation or the measurement may be at fault, since published coordinates are often much less sure than the cell.", "Measured: volume 10.53 Å³/atom (293 K, diffraction)."], "structure": {"cell": {"a": 5.577, "b": 8.312, "c": 8.821, "alpha": 112.1, "beta": 99.33, "gamma": 96.11}, "sites": [["C", "2i", 0.0277, 0.214, 0.475], ["C", "2i", 0.0414, 0.911, 0.6966], ["C", "2i", 0.0855, 0.5386, 0.3075], ["C", "2i", 0.0969, 0.9479, 0.2235], ["C", "2i", 0.1264, 0.4662, 0.8002], ["C", "2i", 0.1318, 0.666, 0.4702], ["C", "2i", 0.2392, 0.2251, 0.5919], ["C", "2i", 0.2493, 0.9071, 0.7989], ["C", "2i", 0.2896, 0.3502, 0.7548], ["C", "2i", 0.4068, 0.7816, 0.7405], ["H", "2i", 0.009, 0.865, 0.0903], ["H", "2i", 0.2095, 0.4462, 0.2687], ["H", "2i", 0.306, 1.0027, 0.928], ["H", "2i", 0.3637, 0.134, 0.554], ["H", "2i", 0.4528, 0.3588, 0.8447], ["O", "2i", 0.286, 0.9207, 0.2911], ["O", "2i", 0.3408, 0.6669, 0.5749], ["O", "2i", 0.4052, 0.2306, 0.1758], ["F", "2i", 0.1798, 0.5918, 0.9573]], "relaxed_in": "r²SCAN+rVV10", "before_relaxation": {"source": "a measured one from the Crystallography Open Database", "space_group": "P-1", "cell": {"a": 5.746, "b": 8.552, "c": 9.212, "alpha": 113.79, "beta": 102.16, "gamma": 93.13}, "sites": [["C", "2i", 0.0261, 0.2145, 0.4745], ["C", "2i", 0.041, 0.9109, 0.6932], ["C", "2i", 0.0842, 0.5416, 0.3168], ["C", "2i", 0.0977, 0.9499, 0.23], ["C", "2i", 0.1258, 0.466, 0.791], ["C", "2i", 0.1277, 0.6655, 0.4703], ["C", "2i", 0.2403, 0.2307, 0.5935], ["C", "2i", 0.248, 0.9091, 0.7936], ["C", "2i", 0.2897, 0.3537, 0.7489], ["C", "2i", 0.4048, 0.7854, 0.7379], ["H", "2i", 0.0334, 0.8753, 0.1201], ["H", "2i", 0.1914, 0.4645, 0.2849], ["H", "2i", 0.2902, 0.9906, 0.9024], ["H", "2i", 0.3491, 0.1545, 0.5632], ["H", "2i", 0.43, 0.3627, 0.8257], ["O", "2i", 0.2851, 0.9254, 0.2977], ["O", "2i", 0.3401, 0.6697, 0.5782], ["O", "2i", 0.4086, 0.2243, 0.1782], ["F", "2i", 0.176, 0.5895, 0.9463]]}}, "notes_on_the_results": {"notes": ["DFT reaches this structure both by itself and after a learned potential has taken the relaxation's first steps. No distortion of lower symmetry was looked for, except any that an order of spins or orbitals brings, so the crystal may be unstable against one.", "Its volume ends 8% smaller than in the measured structure from which it began. The calculation leaves out thermal and zero-point expansion.", "The strongest bonds, judged by their lengths, form separate C₁₀H₅O₃F groups, and the shortest contact between those is H–O at 2.16 Å. Between atoms other than H it is F–F at 2.76 Å.", "No moments survive from a start with parallel spins.", "The band gap is indirect, from the zone-boundary point k = (0.5, 0, −0.5) to a point near k = (0.5, −0.5, 0.3). The least direct gap lies at a point near k = (−0.5, 0.2, 0.33). Here k is in the reciprocal axes of the conventional cell."]}, "run_times": {"relaxation_and_ground_state": ["The learned potential PET-MAD, first guess at the structure, which DFT may not use (38 atoms): 26 s on 4 vCPUs (AMD EPYC).", "r²SCAN+rVV10 single point, 2 runs (38 atoms, 36 k-points, spin-polarised): 13 to 15 s each on 16 vCPUs (AMD EPYC).", "r²SCAN+rVV10 relaxation, 5 runs (38 atoms): from 8 s (24 k-points, 2 steps) to 31 s (36 k-points, 15 steps) on 16 vCPUs (AMD EPYC), summing to 81 s.", "r²SCAN+rVV10 single point with band energies, 2 runs (38 atoms, 36 k-points): 10 s (bands at 52 k-points) and 15 s (bands at 151 k-points) on 16 vCPUs (AMD EPYC).", "Together these used 37 vCPU-minutes."]}}